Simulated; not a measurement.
{"formula": "CaAl4O7", "space_group": "C2/c", "property": "point defect", "of": {"defect": "La on Ca's site"}, "method": {"name": "r²SCAN supercell at one k-point, searched from several starting structures in PBEsol, corrected for its size, and set against HSE06's band edges", "program": "VASP 6.6.1, with our DFT code for the band edges and the permittivity, and pydefect 0.10.1 for the correction", "known_error": "Twenty donors' levels were 0.15 eV from measured ones on average, but the seven deeper than 0.1 eV were 0.4 off and the worst 1.4; formation energies were 0.5 eV off for Schottky and Frenkel pairs, nearly all in halides, and a like calculation of neutral oxygen vacancies was 0.8 eV off."}, "notes": ["Charges from +1 to −1 were calculated, in a supercell of 96 atoms whose images lie 10.4 Å apart. There, at one mean-value k-point, away from Γ, VASP relaxed nine defect structures with PBEsol, and then, with r²SCAN, the best at each charge that the defect held. A relaxation stops, often at its first step in the second functional, once it is predicted to gain under 4 meV more in the first or 8 meV in the second, and that gain is counted. One that runs out of steps may have up to 50 meV left. The size correction (after Kumagai and Oba) uses a static permittivity of 6.2 to 13.5 by axis.", "The remaining notes are on the crystal's structure and ground state.", "The gap in r²SCAN is typically 20 to 30% too narrow, by our tests."], "caution": "Some of these results are doubtful; see the notes after them.", "values": {"host_band_gap_eV": 5.83, "stable_charges": [1, 0], "further_charges_may_be_stable": true, "transition_levels": [{"charges": "+1/0", "above_valence_band_eV": null, "below_conduction_band_eV": null}], "formation_energy_with_fermi_level_at_valence_band_top_eV": {"+1": -3.96, "0": null}, "formation_energy_with_fermi_level_in_mid_gap_eV": -1.05, "growth_for_these_energies": {"favours_the_defect": "most", "chemical_potentials_from_elements_at_0_K_eV": {"La": -1.64, "Ca": -1.29}, "in_equilibrium_with": ["solid Al₂O₃ from the Materials Project", "solid LaAl₃ from the Materials Project", "solid LaAlO₃ from the Materials Project"]}, "unpaired_electrons": {"+1": 0, "0": 1}}, "structure": {"cell": {"a": 12.855, "b": 8.876, "c": 5.449, "beta": 106.51}, "sites": [["Ca", "4e", 0, 0.1937, 0.25], ["Al", "8f", 0.1204, 0.4405, 0.7442], ["Al", "8f", 0.1632, 0.0861, 0.8038], ["O", "4e", 0, 0.4681, 0.25], ["O", "8f", 0.1152, 0.0532, 0.0689], ["O", "8f", 0.1185, 0.2549, 0.6489], ["O", "8f", 0.1929, 0.4436, 0.0808]], "relaxed_in": "r²SCAN", "starting_structure": "a measured one from the Crystallography Open Database"}, "ground_state": {"method": "r²SCAN", "program": "our DFT code", "energy_above_hull_meV_per_atom": 3, "magnetic_order": "none"}, "notes_on_the_results": {"notes": ["Aligned by the mean electrostatic potential, HSE06's valence-band top lies 0.83 eV below r²SCAN's, and its conduction-band bottom 0.22 eV above r²SCAN's, whose gap is 4.78 eV with the supercell's settings. Unless it is said below, a deep level stays put while those edges move, so its depth changes by that edge's shift.", "It isn't known whether the defect can turn negative.", "At a charge of +1, it has 7 O at 2.40 to 2.75 Å, where Ca had 7 O at 2.34 to 2.92 Å. At a charge of 0 the defect has the localised electron. 99% of its orbital is on one La. The La's 7 bonds to O, of 2.40 to 2.75 Å, lengthen by between 0.09 and 0.20 Å.", "These energies put the crystal 3 meV per atom above its competing phases of other formulas, which is within the functional's error, so it is taken as level with them, which narrows the chemical potentials' range or fixes them.", "The following capture's numbers are only for information, and aren't settled, since the energy of one of its two charges isn't. At a charge of 0 the defect can capture a hole from the valence-band top, which frees 4.76 eV. The atoms then move, by 2.7 amu^½ Å in mass-weighted distance, and give 1.21 eV to phonons, so the emission peaks at 3.55 eV. Of that relaxation, 0.42 eV is the correction for the cell's size, mostly for the ions' polarisation beyond it. The motion and its forces are only those within the cell. By the forces that set off that motion, the phonons' mean energy is 68 meV, and so the Huang–Rhys factor is 18. That makes the band 0.68 eV wide at half its height in the cold, and 0.73 eV at 300 K. The two states' parabolas cross 2.6 eV up, which is the classical barrier to capture without light. Any error in HSE06's gap passes into these energies.", "Where La has a partly filled d or f shell, its levels are less sure, since r²SCAN misplaces such a shell. At a charge of −1 the extra electrons spread widely from each of the search's usual starting structures that settled in PBEsol, whose conduction band lies too low. So four distorted starting structures were relaxed again at a k-point where that band lies 0.84 eV higher. The lowest structure that kept those electrons localised was relaxed in r²SCAN at the usual k-point, and kept them there too.", "At a charge of 0 the electron settles on La, whose empty 4f levels r²SCAN puts too low, so that charge's energy and levels aren't settled.", "These numbers aren't settled, and are only for information. With the Fermi level at the valence-band top, the formation energy came out at 0.81 eV at a charge of 0. A localised carrier's energy is from an orbital of the distorted cell without it, and moves with its band edge from r²SCAN to HSE06. Counted from the valence-band top, the runs put the level (+1/0) at 4.76 eV.", "With the Fermi level at the valence-band top, the formation energy is 7.88 eV at a charge of −1. By these runs that charge is never stable, and in a larger cell the defect may not keep it.", "O₂ is taken as no richer than at 1000 K and 1 bar, and all else is at 0 K. With the Fermi level less than 3.96 eV above the valence-band top its energy is below zero, so it would form until it had pushed the Fermi level back.", "Only the nearest neighbours are listed, so longer bonds may be left out. HSE06 often makes so wide a gap too narrow, by a few tenths of an eV or, in the widest, by over 2 eV, so levels may lie further from one edge or both than is given, and one just inside the true gap may be missed. The edges' error also passes into the formation energies of charged states, and of those with a shallow or localised carrier."]}, "run_times": {"this_property": ["Our DFT code, r²SCAN single point (24 atoms, 36 k-points): 13 s on 4 vCPUs (AMD EPYC).", "Our DFT code, HSE06 single point (24 atoms, 30 k-points): 58 s on 16 vCPUs (AMD EPYC).", "Our DFT code, r²SCAN single point with band energies (24 atoms, 60 k-points, bands at 4 k-points): 16 s on 4 vCPUs (AMD EPYC).", "Our DFT code, r²SCAN DFPT Γ-point phonons, permittivity and Born charges with their ground state (24 atoms, 36 k-points, further k-points of its own for the field's response): 36 s on 16 vCPUs (AMD EPYC).", "pydefect, finite-size charge corrections, 13 runs: 2 to 3 s each on 4 vCPUs, summing to 31 s.", "Its runs, timed or not, include those on the perfect crystal, and any on an element, but not those behind its hull of competing phases."]}}